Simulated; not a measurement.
{"material": "amorphous SiO₂/largely crystalline HfO₂ with an oxide layer of 50% Sn and 50% W, at 10.9×10¹⁴ cations/cm²", "family": "thinner and thicker dipole layers between amorphous silica and largely crystalline hafnia", "design": {"dopant": "W", "codopant": "Sn", "share": 50, "cations": 12}, "added_cations_1e14_per_cm2": {"Sn": 5.44, "W": 5.44}, "method": "Learned potentials made this structure. NEP89 quenched the two films, and PET-MAD relaxed them, and then, with every mass set to 25 u, melted the middle of the stack at 5000 K, held it at 3200 K for 4.5 ps, cooled it to 1400 K in 9 ps and then to 100 K, and relaxed it. r²SCAN at 500 eV (PAW, Γ point, dipole correction) then relaxed it for up to 12 steps, towards 0.12 eV/Å. Atoms tagged 0 stayed where the potentials put them, and those tagged 2 moved as one body. The undoped stacks' and crystalline oxides' values were calculated beforehand in the DFT code, with the same PAW files. A threshold shift is the vacuum step of a blank, which is the same stack with a layer of HfO₂, less this stack's. The blank's layer has as many cations as this one. What HSE06 adds to the blank is taken from a blank with eight. No cell was tested for whether bonds still join the silica to the hafnia.", "check_against_measurements": "At this dose the method failed its check. With La, Al and Y, mean shifts from the blank were 0.37 V off, where predicting no shift gives 0.29, though the three came out in the measured order. From the stack with no layer, which wasn't the check's zero, they were 0.20 V off. The measured values were interpolated or scaled from other doses, and the other elements and quantities are unchecked at this one. No measured shift was compared for Sn. No measured shift was compared for W.", "limits": "There is no silicon channel, gate metal or fixed charge, and the layer was put at the interface by hand. The potentials have no explicit long-range electrostatics. PET-MAD's energies favour large dipoles more than r²SCAN's do, so it probably exaggerates differences between layers. The slab's free faces can set its gap. The melt's height is fixed by an assumed volume for each oxide, which the added thickness mostly repeats.", "note": "This is one small glass. Its step scatters from glass to glass by 0.6 to 1.2 V, depending on the layer, so only the mean of many is a prediction. A state's shares are as the DFT code divides it among the atoms, and another division would give other shares.", "zero_of_the_shifts": "The blank only adds HfO₂ to HfO₂, which should shift nothing, yet its vacuum step lies 0.41 ± 0.05 V from that of the stack with no layer, for an unknown cause. So the zero of these shifts is unsure by about that much, and those from the blank were mostly more negative than the measured ones.", "threshold_shift_of_all_cells_V": {"mean": -0.424, "standard_error": 0.084, "cells": 115, "mean_from_the_stack_with_no_layer": -0.031}, "r2SCAN": {"vacuum_step_hafnia_less_silica_eV": -1.006, "slab_gap_eV": 2.624, "highest_filled_state_shares": {"O": 0.94, "Si": 0.0, "Hf": 0.05, "Sn": 0.0, "W": 0.0}, "lowest_empty_state_shares": {"O": 0.4, "Si": 0.01, "Hf": 0.03, "Sn": 0.06, "W": 0.5}, "threshold_shift_V": -0.721, "largest_force_left_eV_per_angstrom": 0.083, "dopants": {"Sn": {"effective_coordination_number": 5.15, "oxygen_bond_angstrom": 2.028, "share_of_its_oxygens_on_Si": 0.13, "share_of_its_oxygens_on_Hf": 0.58}, "W": {"effective_coordination_number": 5.0, "oxygen_bond_angstrom": 1.863, "share_of_its_oxygens_on_Si": 0.07, "share_of_its_oxygens_on_Hf": 0.52}}, "Si_O_Si_bridges": 45, "oxygens_on_one_Si": 6, "O_O_bonds": 0}, "structure_from_the_learned_potentials": {"cell_angstrom": [10.5, 10.5, 32.0], "elements": "O O O Si O Si Si Si Si O O O Si O O Si O O Si O Si O O Si O Si O Si O Si O O O O O Si O O Si O Si O O O O O O Si O O O O O O O Si O Si Si Si Si O Si O O O O O Si O O O O Hf O Hf Hf O O O O O O O O O Hf Hf O O O Hf O Hf O O O O Hf O Hf O O O Hf O Hf Hf O O O O Hf Hf Hf O Hf Hf O Hf O O O Hf Hf Hf O O O Hf O Hf O O O O O O O O Hf O O O Sn O O O O O W O Sn Sn O Sn O O O O W O O O Sn O W O O O W Sn O W O W O O O O O O O O O O", "tags": "101001111001011111000011000010001111110101010010000100011110101101010100221221221222211121211122222122112111212212211112111122121221112121111222111111111111111111111111111111111111111111", "positions_angstrom": [[2.715, 5.237, 10.491], [8.64, 5.703, 7.745], [2.182, 9.802, 9.361], [5.654, 4.928, 6.935], [6.681, 10.021, 9.044], [6.014, 0.954, 9.342], [0.579, 4.479, 13.125], [2.508, 6.395, 11.639], [1.564, 4.79, 9.421], [6.353, 4.644, 8.381], [8.553, 8.902, 7.626], [1.166, 3.113, 12.411], [1.719, 0.686, 8.726], [7.348, 3.379, 12.577], [7.531, 6.017, 11.964], [8.468, 0.919, 10.978], [4.641, 0.829, 10.228], [9.62, 1.998, 11.214], [2.967, 1.622, 6.157], [2.766, 3.223, 5.846], [8.082, 9.222, 9.124], [2.188, 3.916, 8.214], [8.04, 7.872, 10.047], [0.587, 2.59, 10.974], [8.873, 7.211, 5.598], [7.969, 4.474, 8.592], [9.904, 9.843, 5.586], [2.728, 4.519, 6.799], [9.619, 4.7, 12.468], [0.227, 0.651, 6.127], [0.451, 7.987, 6.967], [4.494, 1.259, 5.663], [5.471, 3.77, 14.333], [9.026, 10.269, 9.961], [8.231, 4.359, 10.168], [2.787, 8.348, 9.571], [1.44, 1.621, 10.011], [6.302, 8.189, 11.942], [8.563, 2.838, 6.204], [2.749, 0.99, 12.296], [8.208, 5.837, 6.174], [7.157, 1.628, 10.3], [2.876, 1.287, 7.751], [5.228, 1.814, 12.524], [8.455, 3.114, 7.818], [5.592, 3.574, 6.07], [10.344, 8.586, 17.526], [9.53, 8.482, 6.413], [0.432, 0.506, 7.742], [6.58, 5.996, 6.127], [1.726, 0.815, 5.464], [1.917, 7.664, 10.783], [4.114, 5.325, 7.061], [0.811, 6.047, 8.753], [7.326, 1.817, 5.788], [7.75, 7.572, 11.633], [4.435, 9.696, 12.398], [4.277, 0.736, 11.822], [4.738, 8.26, 11.68], [1.43, 6.865, 7.501], [6.235, 2.603, 13.505], [1.761, 5.754, 6.35], [8.173, 4.546, 11.788], [0.409, 3.944, 10.111], [8.563, 4.352, 5.518], [3.897, 6.991, 12.283], [5.712, 1.647, 7.902], [4.326, 8.364, 10.104], [5.797, 2.002, 6.331], [8.173, 0.281, 12.46], [2.737, 7.598, 8.132], [9.898, 2.016, 5.823], [8.192, 3.086, 24.722], [9.666, 10.085, 26.107], [4.253, 10.394, 20.722], [9.668, 3.085, 26.107], [1.829, 8.335, 25.004], [2.882, 7.748, 16.951], [0.462, 4.833, 26.474], [2.942, 6.585, 24.719], [5.481, 8.645, 16.872], [5.663, 6.587, 24.525], [8.521, 1.336, 26.535], [3.27, 4.835, 26.533], [8.19, 6.588, 24.723], [6.882, 1.412, 22.608], [2.494, 2.907, 22.21], [6.803, 5.293, 19.607], [0.461, 8.336, 26.477], [1.536, 9.74, 20.639], [5.662, 10.085, 24.526], [5.34, 10.296, 22.367], [2.338, 6.7, 20.968], [0.512, 9.984, 22.258], [0.415, 3.084, 24.519], [5.71, 1.335, 26.482], [2.944, 3.085, 24.718], [8.521, 8.337, 26.536], [4.416, 3.084, 26.109], [8.616, 4.66, 19.074], [7.079, 1.336, 25.011], [3.269, 1.336, 26.532], [9.209, 10.48, 21.342], [4.384, 8.328, 19.171], [7.081, 4.836, 25.009], [10.242, 5.568, 20.852], [0.808, 6.566, 22.355], [3.178, 8.683, 20.773], [0.413, 10.084, 24.52], [7.048, 8.388, 22.898], [0.413, 6.586, 24.52], [8.522, 4.838, 26.534], [8.451, 8.395, 16.825], [7.077, 8.337, 25.012], [1.831, 4.834, 25.004], [3.847, 2.824, 17.106], [5.935, 9.735, 18.76], [7.891, 1.453, 20.808], [6.704, 4.884, 22.937], [4.413, 10.085, 26.11], [7.437, 6.75, 20.942], [1.506, 4.735, 22.915], [4.51, 8.331, 22.305], [5.922, 6.744, 22.427], [1.83, 1.336, 25.003], [9.666, 6.586, 26.106], [1.954, 9.979, 17.103], [5.71, 4.834, 26.479], [8.718, 3.472, 15.965], [4.414, 6.584, 26.109], [5.665, 3.084, 24.525], [5.569, 3.246, 22.373], [6.699, 9.87, 20.847], [4.25, 1.667, 22.66], [3.268, 8.335, 26.531], [1.731, 8.373, 22.891], [0.461, 1.336, 26.474], [1.498, 1.262, 22.799], [9.568, 2.672, 20.532], [9.052, 1.572, 17.88], [5.119, 2.373, 18.848], [2.941, 10.086, 24.72], [8.19, 10.086, 24.723], [5.709, 8.335, 26.484], [8.249, 8.58, 20.995], [1.729, 1.814, 18.339], [0.464, 4.32, 14.706], [9.059, 0.698, 15.152], [6.712, 3.292, 20.637], [3.91, 4.392, 22.453], [9.138, 9.769, 13.795], [9.922, 8.071, 21.934], [2.238, 0.264, 14.04], [10.002, 5.042, 16.271], [8.867, 8.288, 12.599], [5.881, 10.17, 15.383], [6.641, 1.143, 19.274], [3.524, 5.82, 18.54], [1.846, 1.577, 15.494], [1.609, 3.806, 20.474], [10.26, 4.162, 19.741], [6.731, 1.462, 14.578], [0.867, 6.565, 16.079], [6.182, 6.662, 18.291], [3.335, 5.05, 20.383], [7.476, 9.06, 14.822], [8.18, 1.782, 16.416], [1.918, 8.892, 14.675], [0.258, 10.374, 13.326], [6.472, 2.431, 16.934], [4.504, 7.032, 17.555], [5.254, 3.962, 16.257], [5.155, 5.802, 20.761], [1.211, 8.309, 16.281], [4.378, 0.57, 18.032], [2.693, 1.139, 17.111], [7.142, 10.47, 16.954], [0.384, 4.407, 18.017], [4.027, 0.266, 15.163], [9.897, 8.688, 15.183], [3.989, 3.032, 20.382], [4.784, 5.9, 16.135], [5.664, 4.224, 18.303], [7.85, 8.759, 18.851], [8.618, 6.46, 16.576], [1.533, 5.77, 12.755]]}, "structure_after_r2SCAN": {"cell_angstrom": [10.5, 10.5, 32.0], "elements": "O O O Si O Si Si Si Si O O O Si O O Si O O Si O Si O O Si O Si O Si O Si O O O O O Si O O Si O Si O O O O O O Si O O O O O O O Si O Si Si Si Si O Si O O O O O Si O O O O Hf O Hf Hf O O O O O O O O O Hf Hf O O O Hf O Hf O O O O Hf O Hf O O O Hf O Hf Hf O O O O Hf Hf Hf O Hf Hf O Hf O O O Hf Hf Hf O O O Hf O Hf O O O O O O O O Hf O O O Sn O O O O O W O Sn Sn O Sn O O O O W O O O Sn O W O O O W Sn O W O W O O O O O O O O O O", "tags": "101001111001011111000011000010001111110101010010000100011110101101010100221221221222211121211122222122112111212212211112111122121221112121111222111111111111111111111111111111111111111111", "positions_angstrom": [[2.781, 5.284, 10.452], [8.64, 5.703, 7.745], [2.145, 9.8, 9.366], [5.654, 4.928, 6.935], [6.681, 10.021, 9.044], [6.006, 0.949, 9.308], [0.622, 4.423, 13.095], [2.517, 6.412, 11.622], [1.602, 4.814, 9.421], [6.353, 4.644, 8.381], [8.553, 8.902, 7.626], [1.196, 3.037, 12.396], [1.719, 0.686, 8.726], [7.286, 3.45, 12.438], [7.671, 6.075, 12.007], [8.431, 0.994, 10.883], [4.629, 0.786, 10.15], [9.592, 2.051, 11.147], [2.967, 1.622, 6.157], [2.766, 3.223, 5.846], [8.082, 9.222, 9.124], [2.188, 3.916, 8.214], [8.056, 7.873, 10.027], [0.58, 2.603, 10.943], [8.873, 7.211, 5.598], [7.969, 4.474, 8.592], [9.904, 9.843, 5.586], [2.728, 4.519, 6.799], [9.643, 4.61, 12.48], [0.227, 0.651, 6.127], [0.451, 7.987, 6.967], [4.494, 1.259, 5.663], [5.329, 3.999, 14.027], [9.012, 10.299, 9.94], [8.281, 4.419, 10.149], [2.761, 8.354, 9.571], [1.411, 1.66, 9.957], [6.286, 8.12, 11.896], [8.563, 2.838, 6.204], [2.67, 0.83, 12.042], [8.208, 5.837, 6.174], [7.14, 1.708, 10.195], [2.876, 1.287, 7.751], [5.046, 1.981, 12.356], [8.455, 3.114, 7.818], [5.592, 3.574, 6.07], [10.224, 8.555, 17.339], [9.53, 8.482, 6.413], [0.432, 0.506, 7.742], [6.58, 5.996, 6.127], [1.726, 0.815, 5.464], [1.888, 7.663, 10.772], [4.114, 5.325, 7.061], [0.811, 6.047, 8.753], [7.326, 1.817, 5.788], [7.771, 7.617, 11.615], [4.595, 9.783, 12.412], [4.242, 0.751, 11.724], [4.734, 8.307, 11.691], [1.43, 6.865, 7.501], [6.088, 2.769, 13.297], [1.761, 5.754, 6.35], [8.217, 4.587, 11.758], [0.454, 4.002, 10.159], [8.563, 4.352, 5.518], [3.859, 7.068, 12.306], [5.712, 1.647, 7.902], [4.287, 8.419, 10.129], [5.797, 2.002, 6.331], [7.992, 0.408, 12.346], [2.737, 7.598, 8.132], [9.898, 2.016, 5.823], [8.206, 3.493, 24.257], [9.68, 10.492, 25.642], [4.274, 10.7, 20.233], [9.682, 3.492, 25.642], [1.842, 8.742, 24.538], [2.68, 7.997, 16.777], [0.476, 5.24, 26.009], [2.956, 6.992, 24.254], [5.151, 8.97, 16.51], [5.677, 6.994, 24.06], [8.535, 1.744, 26.07], [3.283, 5.242, 26.068], [8.204, 6.996, 24.258], [6.887, 1.803, 22.107], [2.517, 3.312, 21.838], [6.818, 5.599, 19.16], [0.475, 8.743, 26.012], [1.532, 10.18, 20.204], [5.676, 10.493, 24.061], [5.355, 10.729, 21.925], [2.3, 7.079, 20.534], [0.474, 10.422, 21.788], [0.429, 3.492, 24.054], [5.724, 1.742, 26.017], [2.958, 3.493, 24.253], [8.535, 8.745, 26.07], [4.43, 3.491, 25.644], [8.655, 5.018, 18.64], [7.093, 1.744, 24.546], [3.282, 1.743, 26.067], [9.19, 10.871, 20.848], [4.33, 8.545, 18.868], [7.094, 5.244, 24.544], [10.186, 5.952, 20.514], [0.775, 6.971, 21.93], [3.108, 9.04, 20.456], [0.426, 10.491, 24.055], [7.092, 8.753, 22.426], [0.427, 6.993, 24.055], [8.536, 5.245, 26.069], [8.318, 8.454, 16.598], [7.091, 8.744, 24.547], [1.845, 5.241, 24.538], [3.61, 3.158, 16.681], [5.707, 10.1, 18.5], [7.878, 1.831, 20.194], [6.725, 5.285, 22.486], [4.426, 10.492, 25.645], [7.43, 7.104, 20.463], [1.539, 5.162, 22.468], [4.532, 8.732, 21.909], [5.927, 7.128, 21.97], [1.844, 1.743, 24.538], [9.68, 6.993, 25.641], [1.652, 10.274, 16.781], [5.724, 5.242, 26.014], [8.647, 3.602, 15.846], [4.427, 6.991, 25.644], [5.679, 3.492, 24.06], [5.639, 3.631, 21.918], [6.716, 10.258, 20.409], [4.271, 2.038, 22.22], [3.282, 8.742, 26.066], [1.749, 8.799, 22.4], [0.475, 1.744, 26.009], [1.51, 1.662, 22.345], [9.579, 3.061, 20.2], [8.611, 1.804, 17.919], [4.823, 2.707, 18.398], [2.954, 10.493, 24.254], [8.204, 10.494, 24.258], [5.723, 8.742, 26.019], [8.236, 8.946, 20.564], [1.525, 2.148, 18.005], [0.522, 4.287, 14.671], [8.888, 0.88, 15.11], [6.822, 3.731, 20.226], [3.959, 4.802, 22.062], [8.971, 9.97, 13.697], [9.921, 8.493, 21.502], [2.034, 0.425, 13.828], [9.948, 5.181, 16.047], [8.822, 8.444, 12.548], [5.666, 10.406, 15.095], [6.278, 1.552, 18.986], [3.498, 6.08, 18.177], [1.616, 1.835, 15.151], [1.606, 4.193, 20.102], [10.271, 4.532, 19.422], [6.587, 1.639, 14.364], [0.729, 6.739, 15.628], [6.186, 6.984, 17.758], [3.33, 5.44, 20.049], [7.297, 9.262, 14.675], [7.944, 1.982, 16.296], [1.763, 9.049, 14.428], [0.054, 10.628, 13.175], [6.257, 2.745, 16.574], [4.443, 7.324, 17.212], [5.04, 4.303, 15.91], [5.172, 6.162, 20.313], [1.077, 8.435, 16.048], [4.104, 0.874, 17.668], [2.437, 1.396, 16.776], [6.807, 10.8, 16.73], [0.464, 4.74, 17.718], [3.828, 0.552, 14.888], [9.747, 8.91, 15.036], [3.964, 3.428, 20.039], [4.582, 6.23, 15.726], [5.544, 4.549, 17.919], [7.728, 9.069, 18.48], [8.519, 6.558, 16.229], [1.547, 5.719, 12.697]]}, "run_times": ["melt and quench of 2 cells with the learned potential PET-MAD, 64 runs (186 atoms): 2,515 to 9,291 s each on 4 vCPUs (AMD EPYC, Intel Xeon).", "r²SCAN relaxation, 127 runs (186 atoms): 167 to 864 s each on 16 vCPUs (AMD EPYC, Intel Xeon).", "HSE06 single point, 4 runs (186 atoms): 613 to 890 s each on 16 vCPUs (AMD EPYC)."]}